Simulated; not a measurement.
{"series": "The residual resistivity of Al3Sc (L12) with Ni on sites of Al", "what_changes": "their number", "about": "These values are gathered from the members' own records, and the series may have further members that aren't given here. A pair of members is compared in the methods that have both. The methods disagree on it if two put it in opposite orders, each by more than any stated margin, and it's otherwise too close to tell if one is within that margin. Signs are counted likewise. A percentage is null where the mean size is within the margin. Agreement between methods doesn't show that they're right.", "quantities": [{"quantity": "the residual resistivity, in µΩ·cm", "methods_and_checks": ["The Kubo–Greenwood formula on plane-wave DFT in VASP, with our own extrapolation from an added scattering rate η to none, in three random supercells of about 200 sites, with their atoms at rest after relaxations by a learned potential and then PBEsol. The cells' scatter leaves a value unsure by several per cent or more, in all the methods alike, so close members' order is unsure. We didn't calculate whether a crystal would hold so much disorder. We compared about 680 of our results with about 3 defects for each 100 sites, in PBEsol, with the dilute limit by another method and program, which they needn't match exactly. In hosts with ample carriers, about 530 defects with no spin gave a median of 0.99 times that limit, with four fifths between 0.78 and 1.22 times, and all between 0.3 and 2.5. Another 70 weak scatterers, whose limit is under 5 µΩ·cm, gave 0.8 to 2.3 times, and 34 that were run with spin 0.2 to 1.9. In semimetals and other hosts with few carriers, 46 gave 0.1 to 3.3 times. That leaves out the cases that we call unresolved and ten whose guests lay in another place, and no larger amount was compared. The functionals share these errors, so their spread is no bound on them. This method narrowly passed its lab check on crystals. r²SCAN (or PBEsol, for three with moments) was off by a factor of 1.32 on average, where our limit for passing is 1.35, against the measured residual resistivities of 21 crystals with 2 to 26% of vacancies or solutes. It gave 0.6 to 1.3 times the measured value, but 3.5 times for one nitride whose perfect crystal is unstable. It put in the right order all ten pairs that differ only in amount, and whose measured values differ by over 20%. None had interstitials or exchanged atoms, and none was of NiAl, TiN, Ru, Mo, Rh or Ir."], "members": [{"member": "2.9 for each 100 of all its sites, which is 4% of its Al sites", "r²SCAN": 26.4, "PBEsol": 25.9, "LDA": 25.9}, {"member": "12.0 for each 100 of all its sites, which is 16% of its Al sites", "r²SCAN": 91.4, "PBEsol": 89.3, "LDA": 88.8}], "agreement": {"margin": 2.0, "all methods": {"on_each_member's_sign": {"agree": 2, "disagree": 0}, "on_each_pair's_order": {"agree": 1, "disagree": 0}}, "PBEsol against r²SCAN": {"on_each_member's_sign": {"agree": 2, "disagree": 0}, "on_each_pair's_order": {"agree": 1, "disagree": 0}, "mean_difference": -1.3, "mean_absolute_difference_as_percent_of_the_mean_size": 2.2, "mean_absolute_difference_in_changes_between_members_as_percent_of_their_mean_size": 2.5}, "LDA against r²SCAN": {"on_each_member's_sign": {"agree": 2, "disagree": 0}, "on_each_pair's_order": {"agree": 1, "disagree": 0}, "mean_difference": -1.55, "mean_absolute_difference_as_percent_of_the_mean_size": 2.6, "mean_absolute_difference_in_changes_between_members_as_percent_of_their_mean_size": 3.2}}}]}